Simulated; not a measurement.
{"reaction": "MoO2(NEt2)2 → MoO2(NEt2) + NEt2", "what": "Loss of NEt2 from bis(diethylamido)dioxomolybdenum as a radical, in the gas", "ligands": {"NEt2": "diethylamido"}, "about": "Each species is calculated as one uncharged molecule in vacuum, in its lowest form found, whatever its form in a real solid, liquid or vapour. Molecules are chosen to fill series, and some have never been made.", "series": ["Loss of NEt2 from MO2(NEt2)2 as a radical, in the gas", "Loss of X from MoO2X2 as a radical, in the gas"], "method": {"program": "The DFT code, in Gaussian basis sets, with all electrons and scalar relativity (X2C).", "structures": "Shapes, conformers and spins were searched with the learned potential OrbMol-v2. The lowest few of each spin were then relaxed in PBE0-D3(BJ), which also gave the harmonic vibrations. That used x2c-TZVPPall on C and H, and the energies' basis on other atoms.", "energies": "Single points on those structures, each with a search for lower electronic states, in x2c-TZVPPall (quadruple zeta from K on) with added diffuse functions, and with no counterpoise correction. Open shells are unrestricted, and so is a singlet where that lowers it. Each species has the spin that is lowest in ωB97M-V, which is the main method. ωB97M(2) is a double hybrid. Its second-order term can fail badly for a partly filled d shell, above all in the first row.", "CCSD(T)": "On restricted Hartree–Fock orbitals, in x2c-TZVPPall, plus MP2's change on going to x2c-QZVPPall with added diffuse functions. Hf to Hg instead have cc-pwCVTZ-PP and cc-pwCVQZ-PP, with core potentials. The valence is correlated, with any shells just under it, and the rest is frozen. It isn't extrapolated to a complete basis.", "thermal_terms": "An ideal gas at 1 bar, of rigid rotors with PBE0-D3(BJ)'s unscaled harmonic vibrations. The entropy of modes under about 100 cm⁻¹ is damped by Grimme's formula. Only one conformer counts, so entropies and free energies of floppy molecules are rough. All the methods share these terms, and the spin–orbit shift.", "charges_and_bond_orders": "Intrinsic charges and spin populations come from the DFT code's own form of intrinsic atomic orbitals, and bond orders are Wiberg–Mayer indices in similar orbitals.", "spin_orbit_coupling": "Its shift is that of self-consistent two-component PBE0, in a triple-zeta basis with spin–orbit core potentials on heavy atoms. A light degenerate radical has its first-order lowering instead, and a free F, Cl or Br atom has its hydride's shift plus that lowering (an atom's from the DFT code's built-in PBE atom)."}, "check_against_measurements": "This reaction counts as unchecked, as the check had too few cases like it. On 30 measured transition metals' bond enthalpies (nearly all to F, Cl or methyl, and none of them to Zr or Hf), ωB97M-V is off by a mean of 18 kJ/mol (4.8%), and passes the marks that were set beforehand.", "check_of_the_search": "Of 139 random reactions that were searched again, with 2.5 times the effort and other random starts, 0 of 263 species and 2 of 32 saddles came out over 4 kJ/mol lower. The largest fall in a barrier was 41 kJ/mol (13%). The reaction enthalpies moved by a mean of 0.1 kJ/mol (0.04%). That leaves out 1 whose repeat hadn't ended.", "products_less_reactants": {"enthalpy_at_298_K_kJ_per_mol": {"ωB97M-V": 316.2, "PBE0-D3(BJ)": 318.8, "r²SCAN-D4": 315.6, "ωB97M(2)": 333.1, "CCSD(T)": 331.3}, "agreement": "The 5 values agree on its sign. They span 17 kJ/mol, or 6% of ωB97M-V's.", "its_parts_kJ_per_mol": {"ωB97M-V electronic energy": 328.7, "spin–orbit shift": -0.1, "PBE0-D3(BJ) zero-point energy": -13.8, "heating to 298 K": 1.4}, "PBE0-D3(BJ)_entropy_at_298_K_J_per_mol_K": 211, "ωB97M-V_Gibbs_energy_at_1_bar_kJ_per_mol": {"298 K": 253, "500 K": 209, "700 K": 166}, "D3(BJ)_dispersion's_part_of_PBE0's_value_kJ_per_mol": 27.7}, "the_broken_bond_in_PBE0-D3(BJ)": {"ligand": "NEt2", "distances_Å": {"Mo–N": 1.93}, "bond_order": 0.93, "relaxed_force_constant_N_per_m": 375, "ligand's_intrinsic_charge_e": -0.21, "ligand's_Bader_charge_e": -0.37, "electronic_energy_to_part_the_unrelaxed_fragments_kJ_per_mol": 367, "their_relaxation_afterwards_kJ_per_mol": {"the rest": -21, "the ligand": -16}}, "ceilings_on_the_rate": {"method": "A rough ceiling, as no path was searched: the equilibrium constant, times the rate at which the two products would rejoin if every collision of hard spheres 5 Å across did so, and at most kT/h. A barrier to rejoining, a change of spin or the need to line up makes the real rate lower, perhaps by powers of ten. It's the forward rate alone, in the high-pressure limit, so a small molecule at a reactor's pressure can be far slower, and a surface far faster. The rates aren't checked against measurements, and an error of 10 kJ/mol changes one 8-fold at 300 °C. The methods share their entropies, whose error can be tenfold too, and isn't in the spread.", "200 °C": {"log10_of_the_rate_per_s": {"ωB97M-V": -14.0, "PBE0-D3(BJ)": -14.3, "r²SCAN-D4": -14.0, "ωB97M(2)": -15.9, "CCSD(T)": -15.7}, "spread_across_methods_in_powers_of_ten": 1.9, "in_ωB97M-V": {"set_by": "the products' parting", "ΔH_kJ_per_mol": 315, "log10_of_the_prefactor_of_exp(−ΔH/RT)_per_s": 20.7}}, "300 °C": {"log10_of_the_rate_per_s": {"ωB97M-V": -8.0, "PBE0-D3(BJ)": -8.2, "r²SCAN-D4": -7.9, "ωB97M(2)": -9.5, "CCSD(T)": -9.3}, "spread_across_methods_in_powers_of_ten": 1.6, "in_ωB97M-V": {"set_by": "the products' parting", "ΔH_kJ_per_mol": 313, "log10_of_the_prefactor_of_exp(−ΔH/RT)_per_s": 20.6}}, "400 °C": {"log10_of_the_rate_per_s": {"ωB97M-V": -3.7, "PBE0-D3(BJ)": -3.9, "r²SCAN-D4": -3.6, "ωB97M(2)": -5.0, "CCSD(T)": -4.9}, "spread_across_methods_in_powers_of_ten": 1.4, "in_ωB97M-V": {"set_by": "the products' parting", "ΔH_kJ_per_mol": 312, "log10_of_the_prefactor_of_exp(−ΔH/RT)_per_s": 20.5}}}, "species": [{"species": "MoO2(NEt2)2", "name": "bis(diethylamido)dioxomolybdenum", "formula": "C8H20MoN2O2", "spin": "singlet", "starts_relaxed": {"by the learned potential": 72, "by DFT, until clearly higher": 2}, "in_PBE0-D3(BJ)": {"bonds_to_the_centre": [{"ligand": "O", "count": 2, "distances_Å": {"Mo–O": 1.692}, "bond_order": 1.72, "relaxed_force_constant_N_per_m": 774, "ligand's_intrinsic_charge_e": -0.62}, {"ligand": "NEt2", "count": 2, "distances_Å": {"Mo–N": 1.93}, "bond_order": 0.93, "relaxed_force_constant_N_per_m": 375, "ligand's_intrinsic_charge_e": -0.21}], "angles_degrees": {"N–Mo–N": [109], "N–Mo–O": [107, 108], "O–Mo–O": [116]}, "centre's_charge_e": {"intrinsic": 1.66, "Bader": 2.54}, "dipole_moment_D": 4.8, "highest_filled_level_eV": -6.39, "orbital_gap_eV": 5.03, "zero_point_energy_kJ_per_mol": 747.3, "entropy_at_298_K_J_per_mol_K": 564, "strongest_harmonic_infrared_bands_[cm⁻¹,km/mol]": [[601, 103], [989, 206], [1012, 153], [1042, 140], [3128, 149]], "atoms_Å": "Mo 0.000 0.000 0.000; O 0.865 1.150 -0.889; O -0.213 0.335 1.644; C -2.630 1.512 -2.396; C -1.978 0.153 -2.215; N -1.741 -0.172 -0.816; C -2.882 -0.715 -0.099; C -3.069 -2.207 -0.327; H -3.581 1.572 -1.864; H -1.974 2.296 -2.015; H -2.824 1.706 -3.453; H -2.599 -0.632 -2.664; H -1.028 0.136 -2.753; H -2.750 -0.518 0.967; H -3.786 -0.175 -0.405; H -2.197 -2.762 0.025; H -3.207 -2.437 -1.385; H -3.947 -2.570 0.212; C 2.125 -2.704 1.779; C 0.870 -2.691 0.922; N 0.923 -1.690 -0.133; C 1.647 -2.083 -1.330; C 0.809 -2.924 -2.281; H 2.243 -1.744 2.283; H 3.017 -2.888 1.178; H 2.063 -3.488 2.537; H 0.705 -3.678 0.473; H 0.004 -2.496 1.559; H 1.990 -1.180 -1.842; H 2.547 -2.635 -1.038; H 0.455 -3.838 -1.800; H -0.064 -2.365 -2.622; H 1.396 -3.213 -3.156"}}, {"species": "MoO2(NEt2)", "name": "(diethylamido)dioxomolybdenum", "formula": "C4H10MoNO2", "spin": "doublet", "⟨S²⟩_in_ωB97M-V": 0.757, "starts_relaxed": {"by the learned potential": 32, "by DFT, until clearly higher": 3}, "in_PBE0-D3(BJ)": {"bonds_to_the_centre": [{"ligand": "O", "count": 2, "distances_Å": {"Mo–O": 1.69}, "bond_order": 1.78, "relaxed_force_constant_N_per_m": 772, "ligand's_intrinsic_charge_e": -0.62}, {"ligand": "NEt2", "count": 1, "distances_Å": {"Mo–N": 1.931}, "bond_order": 1.03, "relaxed_force_constant_N_per_m": 366, "ligand's_intrinsic_charge_e": -0.17}], "angles_degrees": {"N–Mo–O": [117, 121], "O–Mo–O": [117]}, "centre's_charge_e": {"intrinsic": 1.4, "Bader": 2.13}, "centre's_intrinsic_spin_population": 1.05, "dipole_moment_D": 5.59, "highest_filled_level_eV": -6.46, "orbital_gap_eV": 3.8, "zero_point_energy_kJ_per_mol": 380.9, "entropy_at_298_K_J_per_mol_K": 438, "strongest_harmonic_infrared_bands_[cm⁻¹,km/mol]": [[977, 266], [1017, 147], [1162, 46], [3025, 38], [3133, 34]], "atoms_Å": "Mo 0.000 0.000 0.000; O -0.970 -1.124 0.808; O -0.744 0.965 -1.173; C 3.057 -0.203 -2.366; C 2.630 0.567 -1.128; N 1.910 -0.242 -0.144; C 2.747 -1.232 0.513; C 2.056 -1.963 1.641; H 3.764 -0.999 -2.133; H 3.541 0.475 -3.071; H 2.189 -0.643 -2.859; H 1.987 1.398 -1.427; H 3.504 1.005 -0.632; H 3.635 -0.710 0.893; H 3.107 -1.955 -0.226; H 1.709 -1.269 2.410; H 2.753 -2.660 2.108; H 1.194 -2.530 1.288"}}, {"species": "NEt2", "name": "diethylaminyl radical", "formula": "C4H10N", "smiles": "CC[N]CC", "spin": "doublet", "⟨S²⟩_in_ωB97M-V": 0.754}], "run_times": ["search over shapes, conformers and spins, with the learned potential OrbMol-v2, 3 runs (15 to 33 atoms): 29 to 567 s each on 4 vCPUs (AMD EPYC).", "PBE0-D3(BJ) relaxations and vibrations, in the DFT code (33 atoms): 445 s on 16 vCPUs (AMD EPYC).", "single points in four functionals, with PBE0's charges and bond orders, in the DFT code (33 atoms): 175 s on 16 vCPUs (AMD EPYC).", "PBE0-D3(BJ) relaxations and vibrations, in the DFT code (18 atoms): 499 s on 8 vCPUs (AMD EPYC).", "single points in four functionals, with PBE0's charges and bond orders, in the DFT code (18 atoms): 174 s on 8 vCPUs (AMD EPYC).", "PBE0-D3(BJ) relaxations and vibrations, in the DFT code (15 atoms): 48 s on 4 vCPUs (AMD EPYC).", "single points in four functionals, with PBE0's charges and bond orders, in the DFT code (15 atoms): 64 s on 4 vCPUs (AMD EPYC).", "PBE0 single points without and with spin–orbit coupling, in the DFT code (33 atoms): 29 s on 16 vCPUs (AMD EPYC).", "CCSD(T) in a triple-zeta basis, and MP2 in a quadruple-zeta one, in the DFT code, 2 runs (18 to 33 atoms): 67 to 109 s each on one H200.", "PBE0 single points without and with spin–orbit coupling, in the DFT code (18 atoms): 84 s on 8 vCPUs (AMD EPYC).", "PBE0 single points without and with spin–orbit coupling, in the DFT code (15 atoms): 57 s on 4 vCPUs (AMD EPYC).", "CCSD(T) in a triple-zeta basis, and MP2 in a quadruple-zeta one, in the DFT code (15 atoms): 129 s on 16 vCPUs (AMD EPYC).", "PBE0-D3(BJ) single points of the two unrelaxed fragments, in the DFT code (18 atoms): 13 s on 8 vCPUs (AMD EPYC)."]}